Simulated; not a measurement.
{"subject": "Diffusion of one Y adatom on Mo(100)", "series": ["Adatoms on Mo(100), in which the adatom changes", "Y adatoms on metals' bcc (100) faces, in which the substrate's metal changes"], "substrate": "The cell has Mo₉₆ and one adatom, in 12.52 × 12.52 Å at 90°, and is 23.3 Å high. It was cut from the bcc crystal (a = 3.130 Å in PBEsol), and its lowest 32 atoms are held. The clean slab was relaxed in each semilocal method, also from one random shake, which found nothing lower by over 0.02 eV. No other reconstruction was tried, whatever the real face does.", "method": {"PBEsol": "Plane-wave PAW in the DFT code, with a cutoff of 420 eV (the middle of a smooth one), 3 × 3 k-points centred on Γ, Gaussian smearing of 0.15 eV extrapolated to zero, and a dipole correction. Sites and saddles were run without spin, unless a test of each found a lower magnetic state. Each site and saddle is converged to 0.03 eV/Å on DFT's own forces, and each saddle's DFT curvature along its path is negative or nearly zero, unless a doubt says otherwise. Forces had an SCF tolerance of 1e-6 eV an atom, which is looser than the default. Each energy had the default, and the program's search for lower electronic states. In a magnetic slab that search keeps the order of the slab's moments.", "r²SCAN+rVV10": "Converged in the same way at its own lattice constant (+0.4%), with a cutoff of 450 eV. Its points began at PBEsol's, and it had no search of its own for other sites or paths.", "RPBE": "Converged in the same way at its own lattice constant (+1.4%), with a cutoff of 420 eV. Its points began at PBEsol's, and it had no search of its own for other sites or paths.", "search": "The learned potential PET-MAD-S v1.6.0 and then PET-OMat-S v1.0.0, corrected to this case's 45 PBEsol points, proposed the structures. From 9 unlike places it found 3 sites and traced 7 paths between sites, and 6 exchanges with one surface atom, of which DFT followed the lowest if it came within about 0.6 eV of the hops. Every energy here is DFT's, but which sites a saddle joins, and the stability of each point in other directions, rest on that corrected potential. An exchange that DFT didn't follow can still end far below the adatom's lowest site.", "left_out": "The energies have no zero-point or thermal part, and no spin–orbit coupling. The cell is neutral, and the surface has no defects but those named."}, "known_errors": ["Against 87 measured barriers on flat faces, mostly of metals, r²SCAN+rVV10's median error is 26% (0.08 eV), more often too high than too low, which misses our mark of 20%. Between cases that share an adatom or a substrate and differ by over 0.1 eV, it has the right order in 169 of 186 pairs, with a mean error of 47% of the mean difference. The measurements have errors too, and those of different laboratories sometimes differ severalfold. On the 67 that all three have, the median errors are 25% in r²SCAN+rVV10, 26% in PBEsol and 19% in RPBE.", "Against 26 measured adsorption energies of metal atoms, nearly all on metals, r²SCAN+rVV10's median error is 26% (0.53 eV; always guessing the measured median gives 15%), and it binds too strongly in 21. That misses our mark of 10%.", "A harder search from other starts, begun on another potential, was made for 24 random cases of this sort. It changed none of 31 barriers by over 0.03 eV, and 2 more had a value in only one of the searches. Rearranged structures are only met by chance, and it met one over 0.1 eV below the usual search's lowest in 1 of those cases. In one its lowest site was 1.6 eV (20%) higher.", "In 15 random cases on flat metals, two more layers with a finer k-mesh and more vacuum changed barriers by a mean of 0.01 eV (2% of their mean size) and at most 0.03 eV, and adsorption energies by a mean of 0.04 eV (1% or less of their mean size) and at most 0.14 eV. In 1 case the larger cell gave no barrier. In one more the two cells' lowest sites were unlike structures, 2.8 eV apart.", "In 11 random cases on flat metals, a wider cell changed barriers by a mean of 0.01 eV (3% of their mean size) and at most 0.07 eV, and adsorption energies by a mean of 0.04 eV (1% of their mean size) and at most 0.11 eV. In one more the two cells' lowest sites were unlike structures, 1.1 eV apart."], "meanings": "An adsorption energy is from the clean slab and the free atom, and is negative where the atom binds. A barrier for hopping is the highest saddle on the lowest route that was found from the adatom's lowest site to a copy of it, less that site's energy. A structure counts as rearranged, and not as a site, if an atom of the slab has left its place, or if the adatom lies over 2 Å below where it would touch the slab from above (by covalent radii).", "doubts": ["Some of these results are doubtful; see the notes after them."], "energies_eV": {"barrier for hopping, in the easiest direction": {"PBEsol": 0.682, "r²SCAN+rVV10": 0.702, "RPBE": 0.67}, "adsorption energy": {"PBEsol": -5.768, "r²SCAN+rVV10": -5.295, "RPBE": -4.621}}, "agreement_between_methods": ["The barrier for hopping spans 0.032 eV among these 3 methods, or 5% of their mean size.", "The adsorption energy spans 1.147 eV among these 3 methods, or 22% of their mean size.", "They agree on the sign of each energy that more than one of them gives."], "rates_per_second": {"about": "At 25, 100, 250 and 400 °C, for crossing one copy of that saddle from the site that its barrier counts from, by transition-state theory with no tunnelling or recrossing. Every method takes PBEsol's prefactors, which treat the adatom alone, on a held slab, as a quantum harmonic oscillator. The prefactors haven't been checked against measurements, and an error of 0.1 eV in a barrier changes a rate 49-fold at 25 °C and 5.6-fold at 400 °C.", "hopping, in the easiest direction": {"prefactor": "2.4e12, 2.4e12, 2.4e12, 2.4e12 (from vibrations of 2.8, 2.8 and 4.6 THz at the site, and 3.8 and 4.0 THz across the saddle)", "PBEsol": "7.1e0, 1.5e3, 6.4e5, 1.9e7", "r²SCAN+rVV10": "3.3e0, 7.9e2, 4.1e5, 1.3e7", "RPBE": "1.1e1, 2.1e3, 8.4e5, 2.3e7", "fastest_over_slowest": "3.5, 2.7, 2, 1.7"}}, "routes_in_PBEsol": {"barrier for hopping, in the easiest direction": "Routes of this height span the whole plane. On the corrected potential one of them has 4 moves, of 0.0, 3.1, 0.0 and 3.1 Å, and advances by (-3.1, 3.1) Å. A move of under 0.3 Å is the surface's own rearrangement, such as a dimer's flip."}, "sites_and_saddles_in_PBEsol": {"lowest site": {"place": "0.2 Å from a fourfold hollow", "nearest_neighbours_A": "1 Mo at 2.90, 1 Mo at 2.91, 2 Mo at 2.92, 1 Mo at 3.21", "height_over_the_clean_slab's_outermost_atom_A": 1.82, "most_displaced_atom_of_the_slab": "Mo, by 0.27 Å", "adatom's_Bader_charge_e": 0.92, "adatom's_Hirshfeld_moment_muB": 0.0, "change_in_the_work_function_eV": -0.48, "atoms_around_the_adatom_A": "Y 0.00 0.00 0.00; Mo 1.59 1.60 -1.82; Mo -1.60 -1.59 -1.83; Mo 1.59 -1.63 -1.82; Mo -1.63 1.59 -1.82; Mo -0.01 -0.01 -3.21"}, "saddle of the hop": {"energy_over_the_lowest_site_eV": 0.682, "place": "a bridge", "nearest_neighbours_A": "2 Mo at 2.59", "height_over_the_clean_slab's_outermost_atom_A": 1.54, "most_displaced_atom_of_the_slab": "Mo, by 0.52 Å", "adatom's_Bader_charge_e": 1.02, "adatom's_Hirshfeld_moment_muB": 0.0, "change_in_the_work_function_eV": -0.33, "adatom's_rough_share_of_the_motion_along_the_path": 0.92, "atoms_around_the_adatom_A": "Y 0.00 0.00 0.00; Mo -0.06 -2.18 -1.39; Mo -0.09 2.18 -1.40; Mo 1.46 0.00 -2.89; Mo -1.59 0.00 -2.88; Mo 2.85 -1.51 -1.52; Mo 2.87 1.50 -1.53; Mo -2.99 1.50 -1.52; Mo -3.01 -1.49 -1.53"}, "other site 1": {"energy_over_the_lowest_site_eV": 0.008, "place": "0.2 Å from a fourfold hollow", "nearest_neighbours_A": "1 Mo at 2.90, 2 Mo at 2.91, 1 Mo at 2.92, 1 Mo at 3.21", "height_over_the_clean_slab's_outermost_atom_A": 1.82, "most_displaced_atom_of_the_slab": "Mo, by 0.40 Å", "adatom's_Bader_charge_e": 0.91, "adatom's_Hirshfeld_moment_muB": 0.0, "change_in_the_work_function_eV": -0.49, "atoms_around_the_adatom_A": "Y 0.00 0.00 0.00; Mo 1.59 1.59 -1.83; Mo -1.60 -1.60 -1.83; Mo -1.62 1.60 -1.82; Mo 1.60 -1.62 -1.82; Mo 0.00 0.00 -3.21"}}, "clean_surface": {"work_function_eV": {"PBEsol": 4.1, "r²SCAN+rVV10": 4.1, "RPBE": 3.81}, "top_layer's_d_band_centre_from_the_Fermi_level_eV": {"PBEsol": {"Mo": -0.02}}, "largest_Hirshfeld_moment_of_an_atom_muB": {"PBEsol": 0.0, "r²SCAN+rVV10": 0.69, "RPBE": 0.0}}, "free_atom": {"moment_muB": {"PBEsol": 1.0, "r²SCAN+rVV10": 1.0, "RPBE": 1.0}}, "notes_on_the_results": {"doubts": ["At the saddle of the hop an atom far from the adatom has moved by 0.4 Å, so its energy probably depends on the cell's size.", "At the other site 1 an atom far from the adatom has moved by 0.4 Å, so its energy probably depends on the cell's size.", "The clean slab is magnetic in r²SCAN+rVV10 (up to 0.69 μB on an atom), but not in PBEsol and RPBE. That magnetism may be an error of the functional, which its values then carry."]}, "run_times": ["r²SCAN+rVV10 relaxation of a bulk metal in the DFT code (1 atoms): 9 s on 8 vCPUs (AMD EPYC).", "r²SCAN+rVV10 relaxation of a clean slab (96 atoms): 3,451 s on 16 vCPUs (AMD EPYC).", "PBEsol relaxation of a bulk metal in the DFT code (1 atoms): 7 s on 8 vCPUs (AMD EPYC).", "PBEsol relaxation of a clean slab, 2 runs (96 atoms): 278 to 531 s each on 16 vCPUs (AMD EPYC).", "search for sites and paths on the learned potential PET-MAD-S v1.6.0 (97 atoms): 700 s on 8 vCPUs (AMD EPYC).", "PBEsol single points that steer the search in the DFT code, 8 runs (97 atoms): 12 to 20 s each on one H100.", "search for sites and paths on the learned potential PET-OMat-S v1.0.0, corrected to the DFT points so far, 3 runs (97 atoms): 675 to 1,270 s each on 8 vCPUs (AMD EPYC, Intel Xeon).", "search for sites and paths on the learned potential PET-OMat-S v1.0.0, corrected to the DFT points so far (97 atoms): 1,232 s on 16 vCPUs (AMD EPYC).", "PBEsol points that settle a minimum, and its search for lower states, in the DFT code, 2 runs (97 atoms): 60 to 76 s each on one H100.", "PBEsol points that settle a saddle, and its search for lower states, in the DFT code, 4 runs (97 atoms): 57 to 68 s each on one H100.", "PBEsol single point of a clean slab, with the search for lower states, in the DFT code (96 atoms): 424 s on 16 vCPUs (AMD EPYC).", "PBEsol states of a free atom in the DFT code (1 atoms): 35 s on 8 vCPUs (Intel Xeon).", "PBEsol single points for the adatom's vibrations in the DFT code, 3 runs (97 atoms): 25 to 39 s each on one H100.", "r²SCAN+rVV10 single point of a clean slab, with the search for lower states, in the DFT code (96 atoms): 1,305 s on 16 vCPUs (AMD EPYC).", "r²SCAN+rVV10 states of a free atom in the DFT code (1 atoms): 132 s on 8 vCPUs (Intel Xeon).", "r²SCAN+rVV10 points that settle a saddle, and its search for lower states, in the DFT code, 2 runs (97 atoms): 146 to 177 s each on one H100.", "r²SCAN+rVV10 points that settle a minimum, and its search for lower states, in the DFT code, 2 runs (97 atoms): 301 to 368 s each on one H100.", "RPBE relaxation of a bulk metal in the DFT code (1 atoms): 7 s on 8 vCPUs (AMD EPYC).", "RPBE relaxation of a clean slab, 2 runs (96 atoms): 254 to 824 s each on 16 vCPUs (AMD EPYC).", "RPBE single point of a clean slab, with the search for lower states, in the DFT code (96 atoms): 613 s on 16 vCPUs (AMD EPYC).", "RPBE states of a free atom in the DFT code (1 atoms): 20 s on 8 vCPUs (AMD EPYC).", "RPBE points that settle a saddle, and its search for lower states, in the DFT code, 2 runs (97 atoms): 106 to 107 s each on one H100.", "RPBE points that settle a minimum, and its search for lower states, in the DFT code, 2 runs (97 atoms): 73 to 122 s each on one H100."]}